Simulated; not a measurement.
{"formula": "Cd7ZnTe8", "space_group": "F-43m", "property": "point defect", "of": {"defect": "Ni on Zn's site"}, "method": {"name": "r²SCAN+rVV10 supercell at one k-point, searched from several starting structures in PBEsol, corrected for its size, and set against HSE06's band edges", "program": "VASP 6.6.1, with our DFT code for the band edges and the permittivity, and pydefect 0.10.1 for the correction", "known_error": "Twenty-nine levels of Ti to Cu, nearly all in tetrahedral semiconductors, were 0.2 eV from measured ones on average, but both in gaps of over 3.5 eV were 0.8 too high; formation energies were 0.5 eV off for Schottky and Frenkel pairs, nearly all in halides, and a like calculation of neutral oxygen vacancies was 0.8 eV off."}, "notes": ["Charges from +4 to −2 were calculated, in a supercell of 64 atoms whose images lie 12.9 Å apart. There, at one mean-value k-point, away from Γ, VASP relaxed 30 defect structures with PBEsol, and then, with r²SCAN+rVV10, the best at each charge that the defect held. A relaxation stops, often at its first step in the second functional, once it is predicted to gain under 4 meV more in the first or 8 meV in the second, and that gain is counted. One that runs out of steps may have up to 50 meV left. The size correction (after Kumagai and Oba) uses a static permittivity of 10.5.", "Where Ni has a partly filled d or f shell, its levels are less sure, since r²SCAN misplaces such a shell.", "The remaining notes are on the crystal's structure and ground state.", "Without spin–orbit coupling, a narrow gap in r²SCAN+rVV10 of a compound of Sb, Te, Hg or Tl can be too wide as well as too narrow.", "With spin–orbit coupling a gap in r²SCAN+rVV10 is usually too narrow, so it needn't be nearer the real one than the gap without."], "caution": "Some of these results are doubtful; see the notes after them.", "structure": {"cell": {"a": 12.924}, "sites": [["Cd", "4a", 0, 0, 0], ["Cd", "24g", 0.0015, 0.25, 0.25], ["Zn", "4b", 0.5, 0.5, 0.5], ["Te", "16e", 0.3804, 0.3804, 0.3804], ["Te", "16e", 0.8749, 0.8749, 0.8749]], "relaxed_in": "r²SCAN+rVV10", "starting_structure": "an ordered model of a disordered alloy, made by putting other elements into a structure from the Materials Project or the Crystallography Open Database and relaxing it with the learned potential PET-OMat"}, "values": {"host_band_gap_eV": 1.61, "stable_charges": [1, 0, -1], "transition_levels": [{"charges": "+1/0", "above_valence_band_eV": 0.06, "below_conduction_band_eV": 1.55}, {"charges": "0/-1", "above_valence_band_eV": 1.12, "below_conduction_band_eV": 0.48}], "formation_energy_with_fermi_level_at_valence_band_top_eV": {"+1": 0.68, "0": 0.74, "-1": 1.86, "-2": 3.92}, "formation_energy_with_fermi_level_in_mid_gap_eV": 0.74, "growth_for_these_energies": {"favours_the_defect": "most", "chemical_potentials_from_elements_at_0_K_eV": {"Ni": -0.01, "Zn": -0.66}, "in_equilibrium_with": ["the phases into which the crystal would decompose, in its place", "solid CdTe from the Materials Project", "solid NiTe (structure by analogy)"]}, "unpaired_electrons": {"+1": 3, "0": 2, "-1": 1}, "capture_of_a_carrier": {"charge_before": -1, "captures": "hole", "zero_phonon_line_eV": 1.12, "relaxation_energy_eV": 0.13, "mean_phonon_energy_meV": null, "huang_rhys_factor": null, "classical_barrier_to_nonradiative_capture_eV": null, "emission_peak_if_radiative_eV": 1.0, "emission_width_at_300_K_eV": 0.19}}, "ground_state": {"method": "r²SCAN+rVV10", "program": "our DFT code", "energy_above_hull_meV_per_atom": 7, "magnetic_order": "none"}, "notes_on_the_results": {"notes": ["Aligned by the mean electrostatic potential, HSE06's valence-band top lies 0.22 eV below r²SCAN+rVV10's, and its conduction-band bottom 0.20 eV above r²SCAN+rVV10's, whose gap is 1.18 eV with the supercell's settings. These values leave out spin–orbit coupling, which narrows the ground state's gap by 0.26 eV. Unless it is said below, a deep level stays put while those edges move, so its depth changes by that edge's shift.", "At a charge of 0, with two unpaired electrons and 76% of the atoms' spin on one Ni, it has 4 Te at 2.59 Å, where Zn had 4 Te at 2.68 Å. At a charge of −1, with one unpaired electron and 90% of the atoms' spin on one Ni, it has 4 Te at 2.55 to 2.58 Å, where Zn had 4 Te at 2.68 Å. At a charge of +1, with three unpaired electrons and 56% of the atoms' spin on one Ni, it has 4 Te at 2.57 Å, where Zn had 4 Te at 2.68 Å.", "These energies put the crystal 7 meV per atom above its competing phases of other formulas, which is within the functional's error, so it is taken as level with them, which narrows the chemical potentials' range or fixes them.", "At a charge of −1 the defect can capture a hole from the valence-band top, which frees 1.12 eV. The atoms then move, by 2.3 amu^½ Å in mass-weighted distance, and give 0.13 eV to phonons, so the emission peaks at 1.00 eV. Of that relaxation, 0.05 eV is the correction for the cell's size, mostly for the ions' polarisation beyond it. The motion and its forces are only those within the cell. They relax too little within the cell for the phonons' energy to be told from noise, but by a classical estimate the band is 0.19 eV wide at half its height at 300 K. As it came, that energy is 14 meV, for a Huang–Rhys factor of 9.2, which is only for information. The two states' parabolas cross 2.0 eV up, which is the classical barrier to capture without light. Any error in HSE06's gap passes into these energies. This isn't the light of a transition within Ni's own d or f shells, which wasn't calculated. With so little relaxation the barrier can't be told from noise either. In our tests in GaN, this method's emission peaks were 0.15 to 0.9 eV too low.", "With the Fermi level at the valence-band top, the formation energy is 3.06 eV at a charge of +4 and 1.87 eV at +3. By these runs those charges are never stable, and in a larger cell the defect may not keep them.", "The level (+1/0) lies inside r²SCAN's own valence band, and would leave the gap if it moved with that edge to HSE06's. The level (+1/0) lies so near the valence-band top that the charge +1 may not be stable. An electron that might trap itself beside it wasn't sought. Only the nearest neighbours are listed, so longer bonds may be left out.", "The remaining notes are on the crystal's structure and ground state.", "The ground state's band edges weren't searched for again with spin–orbit coupling, so its gap with that may be too wide."]}, "run_times": {"this_property": ["Our DFT code, r²SCAN single point, 2 runs (16 atoms): 9 s (16 k-points) and 15 s (4×4×4 k-mesh) on 4 vCPUs (AMD EPYC).", "Our DFT code, r²SCAN single point with band energies, 3 runs (16 atoms): from 8 s (16 k-points, bands at 2 k-points) to 26 s (16 k-points, bands at 22 k-points) on 4 vCPUs (AMD EPYC), summing to 53 s.", "Our DFT code, HSE06 single point (16 atoms, 3×3×3 k-mesh): 67 s on 16 vCPUs (AMD EPYC).", "Our DFT code, r²SCAN DFPT Γ-point phonons, permittivity and Born charges with their ground state (16 atoms, 4×4×4 k-mesh, 4×4×4 k-mesh for the density and further k-points of its own for the field's response): 3.0 min on 16 vCPUs (AMD EPYC).", "pydefect, finite-size charge corrections, 36 runs: 2 to 4 s each on 4 vCPUs, summing to 85 s.", "Its runs, timed or not, include those on the perfect crystal, and any on an element, but not those behind its hull of competing phases."]}}